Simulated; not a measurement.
{"formula": "Zn4B6O13", "space_group": "I-43m", "property": "phonon spectrum", "method": {"name": "harmonic phonons by finite displacements in r²SCAN", "program": "The DFT code for the forces and phonopy 4.13 for the interpolation, with our own scripts for the force constants and sums", "known_error": "In our tests of r²SCAN on insulators without moments, the highest optical frequency at Γ, without any longitudinal shift, was typically 1.3% from the measured one (91 crystals) and the entropy at 298 K 1.2% (62), with nine in ten within about 6 and 4%, but one soft polar mode was 30% too low."}, "notes": ["The force constants are from frozen waves at 3 distinct wavevectors, on a superlattice that is at least 12 Å across.", "The LO–TO splitting is from Born charges and ε∞ found by perturbation theory with r²SCAN.", "The optical frequencies at Γ are without the shift of the longitudinal modes.", "The sums over the modes are given whether or not the crystal survives to each temperature, and leave out anharmonicity and thermal expansion.", "An instability between the calculated wavevectors could be missed, as could a weak one to a uniform strain.", "The Debye temperature is that of a Debye spectrum with the same mean frequency, and can lie far from the usual one, which rests on the sound waves.", "The dispersion's lines are in the reciprocal axes of the conventional cell, and run from Γ up to the wave that doubles the primitive cell. A point with * is interpolated, which is least sure for the lowest branches, and can make a real mode imaginary. At ζ = 0 the longitudinal modes have their shift for that direction.", "The remaining notes are on the crystal's structure and ground state.", "The gap in r²SCAN is typically 20 to 30% too narrow, by our tests."], "structure": {"cell": {"a": 7.462}, "sites": [["Zn", "8c", 0.1527, 0.1527, 0.1527], ["B", "12d", 0.25, 0.5, 0], ["O", "2a", 0, 0, 0], ["O", "24g", 0.14, 0.14, 0.4151]], "relaxed_in": "r²SCAN", "starting_structure": "a measured one from the Crystallography Open Database"}, "values": {"has_imaginary_modes": false, "highest_frequency_cm-1": 1183, "optical_frequencies_at_gamma_cm-1": [137, 137, 137, 180, 180, 180, 180, 180, 196, 196, 196, 253, 277, 277, 277, 288, 288, 288, 415, 415, 419, 422, 450, 450, 450, 465, 465, 465, 470, 470, 470, 652, 652, 652, 663, 663, 663, 716, 716, 716, 724, 724, 735, 800, 800, 800, 840, 840, 886, 906, 906, 906, 915, 915, 915, 1039, 1039, 1039, 1072, 1072, 1072, 1074, 1074, 1074, 1085, 1085], "highest_longitudinal_frequency_at_gamma_cm-1": 1180, "frequencies_at_zone_boundary_cm-1": {"N": [110, 119, 124, 138, 146, 147, 163, 169, 173, 177, 186, 191, 214, 239, 240, 244, 260, 273, 278, 329, 335, 365, 382, 392, 410, 419, 470, 474, 474, 480, 504, 522, 527, 536, 552, 555, 583, 613, 662, 697, 703, 704, 711, 741, 744, 760, 794, 805, 868, 887, 893, 893, 896, 908, 910, 912, 917, 986, 989, 1003, 1014, 1053, 1060, 1088, 1092, 1095, 1098, 1111, 1183], "H": [123, 123, 123, 146, 146, 146, 168, 168, 168, 192, 192, 210, 210, 210, 260, 260, 260, 275, 334, 334, 356, 356, 356, 446, 446, 446, 459, 459, 459, 476, 476, 476, 476, 586, 586, 586, 589, 589, 589, 622, 622, 700, 700, 773, 773, 773, 805, 894, 894, 894, 904, 904, 904, 910, 910, 910, 957, 957, 957, 981, 1013, 1013, 1013, 1046, 1081, 1081, 1173, 1173, 1173]}, "dispersion_cm-1": {"(ζ, 0, 0)": {"ζ = 0": [0, 0, 0, 137, 137, 137, 180, 180, 180, 180, 181, 196, 196, 222, 253, 277, 277, 285, 288, 288, 288, 415, 415, 419, 422, 450, 450, 450, 465, 465, 465, 470, 470, 488, 652, 652, 653, 663, 663, 663, 716, 716, 724, 724, 732, 735, 800, 800, 800, 840, 840, 886, 906, 906, 915, 915, 915, 1011, 1039, 1039, 1043, 1072, 1072, 1074, 1074, 1074, 1085, 1085, 1180], "ζ = 1/2*": [96, 96, 145, 148, 148, 148, 165, 165, 165, 180, 181, 203, 203, 218, 240, 261, 263, 263, 302, 328, 328, 363, 393, 414, 414, 430, 443, 472, 472, 477, 486, 515, 518, 518, 564, 564, 612, 649, 649, 659, 671, 718, 723, 749, 749, 761, 771, 853, 853, 880, 889, 891, 896, 896, 915, 915, 919, 991, 991, 1021, 1034, 1041, 1044, 1044, 1075, 1089, 1136, 1136, 1178], "ζ = 1": [123, 123, 123, 146, 146, 146, 168, 168, 168, 192, 192, 210, 210, 210, 260, 260, 260, 275, 334, 334, 356, 356, 356, 446, 446, 446, 459, 459, 459, 476, 476, 476, 476, 586, 586, 586, 589, 589, 589, 622, 622, 700, 700, 773, 773, 773, 805, 894, 894, 894, 904, 904, 904, 910, 910, 910, 957, 957, 957, 981, 1013, 1013, 1013, 1046, 1081, 1081, 1173, 1173, 1173]}, "(ζ, ζ, 0)": {"ζ = 0": [0, 0, 0, 137, 137, 137, 180, 180, 180, 180, 181, 196, 196, 222, 253, 277, 277, 285, 288, 288, 288, 415, 415, 419, 422, 450, 450, 450, 465, 465, 465, 470, 470, 488, 652, 652, 653, 663, 663, 663, 716, 716, 724, 724, 732, 735, 800, 800, 800, 840, 840, 886, 906, 906, 915, 915, 915, 1011, 1039, 1039, 1043, 1072, 1072, 1074, 1074, 1074, 1085, 1085, 1180], "ζ = 1/4*": [69, 72, 128, 141, 142, 144, 163, 171, 174, 176, 179, 197, 201, 215, 257, 260, 265, 267, 295, 311, 312, 384, 404, 407, 418, 431, 441, 470, 471, 482, 484, 488, 499, 504, 591, 600, 632, 636, 669, 686, 706, 715, 718, 739, 741, 747, 789, 803, 832, 866, 875, 888, 899, 901, 911, 915, 919, 1001, 1016, 1019, 1036, 1038, 1070, 1079, 1086, 1092, 1096, 1102, 1181], "ζ = 1/2": [110, 119, 124, 138, 146, 147, 163, 169, 173, 177, 186, 191, 214, 239, 240, 244, 260, 273, 278, 329, 335, 365, 382, 392, 410, 419, 470, 474, 474, 480, 504, 522, 527, 536, 552, 555, 583, 613, 662, 697, 703, 704, 711, 741, 744, 760, 794, 805, 868, 887, 893, 893, 896, 908, 910, 912, 917, 986, 989, 1003, 1014, 1053, 1060, 1088, 1092, 1095, 1098, 1111, 1183]}, "(ζ, ζ, ζ)": {"ζ = 0": [0, 0, 0, 137, 137, 137, 180, 180, 180, 180, 181, 196, 196, 222, 253, 277, 277, 285, 288, 288, 288, 415, 415, 419, 422, 450, 450, 450, 465, 465, 465, 470, 470, 488, 652, 652, 653, 663, 663, 663, 716, 716, 724, 724, 732, 735, 800, 800, 800, 840, 840, 886, 906, 906, 915, 915, 915, 1011, 1039, 1039, 1043, 1072, 1072, 1074, 1074, 1074, 1085, 1085, 1180], "ζ = 1/2*": [127, 127, 129, 129, 129, 149, 149, 149, 189, 189, 189, 216, 216, 216, 238, 238, 248, 299, 309, 309, 309, 373, 373, 397, 397, 397, 473, 473, 473, 504, 504, 504, 548, 568, 568, 568, 583, 623, 623, 623, 716, 716, 716, 741, 741, 802, 802, 802, 878, 878, 878, 898, 898, 898, 898, 909, 909, 1003, 1003, 1003, 1034, 1034, 1076, 1076, 1076, 1103, 1103, 1103, 1172], "ζ = 1": [123, 123, 123, 146, 146, 146, 168, 168, 168, 192, 192, 210, 210, 210, 260, 260, 260, 275, 334, 334, 356, 356, 356, 446, 446, 446, 459, 459, 459, 476, 476, 476, 476, 586, 586, 586, 589, 589, 589, 622, 622, 700, 700, 773, 773, 773, 805, 894, 894, 894, 904, 904, 904, 910, 910, 910, 957, 957, 957, 981, 1013, 1013, 1013, 1046, 1081, 1081, 1173, 1173, 1173]}}, "density_of_states": {"bin_width_cm-1": 100, "percent_of_modes": [1, 16, 10, 7, 11, 8, 6, 9, 9, 8, 11, 4]}, "mean_frequency_cm-1": 590, "mean_frequency_by_element_cm-1": {"Zn": 194, "B": 853, "O": 590}, "debye_temperature_of_the_mean_frequency_K": 1131, "widest_gap_cm-1": 0, "zero_point_energy_meV_per_atom": 109.6, "vibrational_free_energy_meV_per_atom": {"50 K": 110, "100 K": 109, "200 K": 104, "298 K": 95, "600 K": 38, "1000 K": -86}, "vibrational_entropy_J_per_K_mol_atoms": {"50 K": 0.4, "100 K": 2.3, "200 K": 7.0, "298 K": 11.7, "600 K": 23.9, "1000 K": 35.1}, "isochoric_heat_capacity_J_per_K_mol_atoms": {"50 K": 1.3, "100 K": 4.4, "200 K": 9.7, "298 K": 13.8, "600 K": 20.6, "1000 K": 23.1}, "isochoric_specific_heat_at_298_K_J_per_g_K": 0.596, "mean_on_site_force_constant_N_per_m": {"Zn": 189, "B": 506, "O": 397}, "rms_displacement_along_one_axis_at_298_K_Å": {"Zn": 0.069, "B": 0.06, "O": 0.066}, "rms_displacement_along_one_axis_at_0_K_Å": {"Zn": 0.04, "B": 0.048, "O": 0.049}}, "ground_state": {"method": "r²SCAN", "program": "dft", "energy_above_hull_meV_per_atom": 0, "magnetic_order": "none"}, "notes_on_the_results": {"notes": ["The zone's boundary is listed only where a wave doubles the cell. The softest mode there has 68% of its kinetic energy on Zn and 24% on O. Zn moves furthest.", "The spectrum has no gap wider than 6 cm⁻¹."]}, "run_times": {"this_property": ["r²SCAN single point, 9 runs (23 atoms, 4×4×4 k-mesh): 12 to 21 s each on 4 vCPUs (AMD EPYC), summing to 2.8 min.", "r²SCAN single point, 24 runs (46 atoms, 32 k-points): 12 to 21 s each on 16 vCPUs (AMD EPYC), summing to 6.2 min.", "r²SCAN DFPT permittivity and Born charges with their ground state (23 atoms, 4×4×4 k-mesh, further k-points of its own for the field's response): 8 s on 16 vCPUs (AMD EPYC).", "phonopy, phonon spectrum and thermal properties from given force constants (23 atoms): 4 s on 4 vCPUs (AMD EPYC).", "phonopy, phonon density of states from given force constants (23 atoms): 3 s on 4 vCPUs (AMD EPYC).", "phonopy, phonon dispersion from given force constants (23 atoms): 3 s on 4 vCPUs (AMD EPYC).", "Together these used 1.9 vCPU-hours."]}}